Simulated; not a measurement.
{"material": "LaPt₅ on ZnTe(110)", "family": "metallic compounds on III–V and II–VI semiconductors", "design": {"semiconductor": "ZnTe", "face": "(110)", "contact": "LaPt5"}, "name": "LaPt₅ on ZnTe(110)", "semiconductor": "ZnTe", "semiconductor_face": "(110)", "contact": "LaPt5", "contact_structure": "relaxed from COD 1523073", "contact_space_group": "P6/mmm", "spin": "none, so any magnetic order is left out", "terminating_element": null, "segregated_element": null, "method": "Periodic cells of alternating semiconductor and contact, each with two interfaces and its own orientation of the contact, which takes the strain. The learned potential PET-MAD chose each cell's endings and arrangement. Our DFT code then relaxed all but the semiconductor's middle in r²SCAN (PAW, 480 eV). A barrier joins r²SCAN's Fermi level to the bulk's HSE06 band edges through the electrostatic potential in that middle, with spin–orbit coupling in the valence edge. It and the interface energy are means of the cell's two interfaces. The interface energy is against the bulk semiconductor and the strained contact, whose strain energy is the learned potential's, at the chemical potentials given, and against the pure element for any added atoms. A relaxation has settled once its forces are under 0.12 eV/Å and the next step promises under 0.03 eV, or once they are under 0.35 eV/Å and two steps have gained under 0.03 eV.", "check_against_measurements": {"summary": "This method failed its comparison with measurements on such contacts. Against 47 published barriers of cleanly laid contacts on III–V crystals, nearly all pure metals and two on an antimony-covered face, it was 0.30 eV off (root mean square), and 0.19 eV too low on average. The difference between two contacts on one crystal was 0.22 eV off, which is worse than the 0.17 eV of predicting none, though the difference between two semiconductors under one metal did beat that. These compounds, the ordered alloys and interface energies are unchecked. So these values are this method's, and aren't known to be a real contact's.", "properties": {}}, "notes": ["every interface is clean and at 0 K; the search lets the outer 3 to 4 Å of each crystal mix, which for a reactive metal can take up most or all of the contact, as that may be only 11 Å thick", "the search is short and can miss the lowest arrangement, and the barriers have no image lowering or band bending", "the k-mesh is shifted to leave out the zone's centre, so states at a band's very edge aren't sampled; a negative barrier means that the Fermi level lies in the band, and its size is rough", "VASP supplied the band edges' small steps from the k-mesh to the true extrema, and the spin–orbit shift", "the comparison with measurements above has no II–VI crystal; in a separate one, electron barriers on ZnS, ZnTe and CdTe were nearly 0.4 eV too low"], "caution": "Some of these results are doubtful; see the notes after them.", "electron_barrier_eV": 1.11, "hole_barrier_eV": 0.85, "hse06_band_gap_eV": 1.96, "interface_energy_J_per_m2": 0.41, "values_are": "means over the cells", "cells_without_a_result": 0, "barrier_standard_error_eV": 0.11, "barrier_standard_error_is": "from the difference between a cell's two interfaces", "chemical_potentials_against_the_elements_eV": {"Zn": -0.57, "Te": -0.57, "La": -2.51, "Pt": -0.5}, "cells": [{"contact_face": "(10-11)", "contact_strains_percent": [6.2, -5.0], "area_angstrom2": 105.8, "formula": "La19Pt68Te52Zn52", "electron_barrier_eV": 1.2, "hole_barrier_eV": 0.76, "interface_energy_J_per_m2": 0.35, "rough_electron_barriers_at_the_semiconductors_upper_and_lower_faces_from_the_field_in_its_middle_eV": [1.33, 1.06], "k_mesh": [4, 4, 1], "largest_force_eV_per_angstrom": 0.059, "relaxation_settled": true, "thickest_mixed_layer_angstrom": 1.6, "contact_atoms": 87, "contact_atoms_over_3.6_angstrom_from_the_semiconductors": 59, "structure_from_the_learned_potential": {"lattice_angstrom": [[8.647, 6.115, 0.0], [-8.647, 6.115, 0.0], [-3.532, 0.243, 44.535]], "species": ["Pt", "Pt", "Pt", "Pt", "Pt", "Pt", "Pt", "Pt", "Pt", "La", "Pt", "La", "La", "Pt", "Pt", "Pt", "Pt", "Pt", "Pt", "Pt", "Zn", "La", "Zn", "Zn", "Zn", "La", "Te", "Te", "Te", "Te", "Te", "Te", "Zn", "Te", "Zn", "Zn", "Zn", "Te", "Zn", "Zn", "Zn", "Te", "Te", "Te", "Te", "Zn", "Te", "Te", "Te", "Zn", "Zn", "Zn", "Zn", "Te", "Te", "Te", "Te", "Te", "Zn", "Zn", "Zn", "Zn", "Te", "Te", "Te", "Te", "Zn", "Zn", "Zn", "Zn", "Te", "Te", "Te", "Te", "Zn", "Zn", "Zn", "Zn", "Te", "Te", "Te", "Te", "Zn", "Zn", "Zn", "Zn", "Te", "Te", "Te", "Te", "Zn", "Zn", "Zn", "Zn", "Te", "Te", "Te", "Te", "Zn", "Zn", "Zn", "Zn", "Te", "Te", "Te", "Te", "Zn", "Zn", "Zn", "Zn", "Zn", "Zn", "Zn", "Zn", "Te", "Te", "Te", "Te", "Te", "Te", "Te", "Te", "La", "La", "Zn", "Zn", "Zn", "Zn", "Pt", "La", "Pt", "Pt", "La", "Pt", "Pt", "Pt", "La", "Pt", "Pt", "Pt", "Pt", "Pt", "Pt", "Pt", "Pt", "Pt", "Pt", "Pt", "Pt", "Pt", "La", "La", "Pt", "Pt", "La", "Pt", "Pt", "Pt", "Pt", "Pt", "Pt", "Pt", "Pt", "Pt", "La", "La", "La", "Pt", "Pt", "Pt", "Pt", "Pt", "Pt", "Pt", "Pt", "Pt", "Pt", "Pt", "Pt", "Pt", "Pt", "Pt", "La", "La", "La", "Pt", "Pt", "Pt", "Pt", "Pt", "Pt"], "cartesian_positions_angstrom": [[-0.711, 3.079, -19.106], [-3.691, 9.234, -19.053], [2.131, 9.285, -18.965], [-3.736, 6.65, -18.582], [-0.644, 0.57, -18.532], [2.035, 6.741, -18.433], [-3.745, 4.048, -18.025], [-0.59, 10.247, -17.946], [2.099, 4.221, -17.824], [-0.954, 5.3, -17.349], [-1.959, 8.129, -17.282], [5.316, 5.374, -17.23], [-6.508, 5.479, -17.024], [-5.221, 8.268, -16.988], [-2.192, 2.126, -16.954], [3.442, 8.283, -16.708], [0.701, 8.265, -16.661], [0.695, 2.285, -16.689], [-3.636, 6.295, -15.94], [8.006, 6.132, -15.914], [-3.477, 3.522, -15.423], [2.135, 5.918, -15.332], [2.34, 2.349, -14.699], [2.094, 9.093, -14.582], [-1.107, 2.154, -14.634], [-1.764, 8.059, -14.546], [4.506, 4.25, -14.093], [-0.552, 4.851, -14.036], [-0.032, 10.698, -13.957], [-4.754, 5.083, -13.912], [2.207, 7.612, -12.17], [-2.127, 1.545, -12.102], [4.432, 6.022, -12.061], [2.073, 1.667, -12.005], [-8.632, 6.138, -11.81], [-0.021, 6.156, -11.766], [-4.438, 6.292, -11.57], [-2.2, 7.631, -11.469], [-2.142, 3.01, -9.857], [2.147, 9.095, -9.811], [2.185, 3.11, -9.774], [4.31, 4.676, -9.755], [0.042, 10.7, -9.691], [-4.351, 4.497, -9.691], [0.004, 4.567, -9.701], [-2.179, 9.322, -9.506], [-2.148, 1.543, -7.618], [-6.461, 7.672, -7.611], [2.14, 7.637, -7.604], [-4.343, 6.091, -7.553], [4.324, 6.143, -7.55], [-0.014, 6.109, -7.548], [-8.615, 6.139, -7.54], [-2.182, 7.627, -7.502], [-4.324, 4.586, -5.405], [0.0, 10.701, -5.405], [0.0, 4.586, -5.405], [4.324, 4.586, -5.405], [-2.162, 9.172, -5.405], [2.162, 3.057, -5.405], [2.162, 9.172, -5.405], [-2.162, 3.057, -5.405], [-2.162, 7.643, -3.243], [2.162, 1.529, -3.243], [2.162, 7.643, -3.243], [-2.162, 1.529, -3.243], [-8.647, 6.115, -3.243], [4.324, 6.115, -3.243], [-4.324, 6.115, -3.243], [0.0, 6.115, -3.243], [0.0, 10.701, -1.081], [4.324, 4.586, -1.081], [-4.324, 4.586, -1.081], [0.0, 4.586, -1.081], [2.162, 3.057, -1.081], [-2.162, 3.057, -1.081], [-2.162, 9.172, -1.081], [2.162, 9.172, -1.081], [2.162, 1.529, 1.081], [-2.162, 1.529, 1.081], [-2.162, 7.643, 1.081], [2.162, 7.643, 1.081], [4.324, 6.115, 1.081], [0.0, 6.115, 1.081], [-8.647, 6.115, 1.081], [-4.324, 6.115, 1.081], [4.324, 4.586, 3.243], [0.0, 4.586, 3.243], [0.0, 10.701, 3.243], [-4.324, 4.586, 3.243], [-2.162, 3.057, 3.243], [2.162, 9.172, 3.243], [2.162, 3.057, 3.243], [-2.162, 9.172, 3.243], [-2.162, 1.529, 5.405], [2.162, 7.643, 5.405], [2.162, 1.529, 5.405], [-2.162, 7.643, 5.405], [0.0, 6.115, 5.405], [-4.324, 6.115, 5.405], [4.324, 6.115, 5.405], [0.0, 0.0, 5.405], [-4.328, 4.544, 7.52], [4.323, 4.539, 7.523], [0.023, 10.691, 7.566], [-0.016, 4.605, 7.568], [2.137, 3.07, 7.561], [-2.153, 3.042, 7.578], [-2.144, 9.165, 7.584], [2.163, 9.124, 7.61], [-4.356, 6.212, 9.501], [4.307, 6.049, 9.631], [0.075, 0.073, 9.654], [-0.003, 6.212, 9.666], [6.499, 7.631, 9.715], [2.165, 1.673, 9.782], [-2.173, 7.72, 9.797], [2.19, 7.683, 9.812], [-4.656, 5.037, 11.929], [0.043, 4.768, 11.942], [-0.15, 10.956, 11.972], [4.258, 5.059, 12.201], [4.494, 8.118, 12.218], [-4.29, 8.131, 12.331], [-1.229, 6.633, 13.228], [-7.322, 6.587, 13.256], [1.453, 9.686, 13.626], [-1.42, 3.734, 13.835], [-2.865, 7.869, 14.772], [1.776, 4.778, 14.797], [-5.721, 7.897, 14.788], [2.99, 8.062, 14.782], [-1.723, 10.839, 14.836], [5.664, 8.124, 14.836], [-0.144, 8.145, 14.943], [0.227, 2.077, 14.943], [-4.333, 4.833, 15.186], [-1.293, 5.906, 15.712], [-7.307, 5.953, 15.756], [4.351, 6.102, 15.873], [4.366, 3.5, 16.242], [1.526, 9.579, 16.372], [-1.455, 3.447, 16.443], [7.243, 6.947, 16.789], [1.476, 6.972, 16.822], [-4.29, 7.114, 17.01], [-0.008, 11.103, 17.933], [2.894, 4.995, 17.938], [5.802, 5.01, 17.948], [0.051, 5.036, 17.966], [1.418, 1.95, 18.007], [-1.376, 8.045, 18.014], [-2.819, 5.113, 18.049], [-5.769, 5.09, 18.019], [4.36, 8.048, 18.104], [1.474, 9.195, 19.066], [-1.409, 3.1, 19.092], [-4.295, 9.21, 19.076], [1.505, 6.64, 19.564], [7.25, 6.641, 19.537], [-4.34, 6.664, 19.642], [-4.3, 4.107, 20.108], [1.472, 4.094, 20.103], [-1.419, 10.202, 20.091], [4.346, 5.203, 21.174], [-7.192, 5.209, 21.157], [-1.414, 5.201, 21.211], [-2.856, 2.124, 21.153], [2.914, 2.182, 21.232], [0.024, 8.232, 21.166], [2.913, 8.268, 21.196], [0.024, 2.136, 21.176], [-2.847, 8.241, 21.194], [1.477, 6.292, 22.28], [7.226, 6.291, 22.242], [-4.306, 6.308, 22.321], [1.383, 3.759, 22.82], [-1.407, 9.845, 22.782], [-4.22, 3.746, 22.78], [4.374, 7.299, 23.298], [1.464, 1.182, 23.288], [-1.399, 7.304, 23.322], [-4.275, 8.494, 24.283], [1.467, 8.454, 24.282], [-1.394, 2.348, 24.376], [5.832, 5.343, 24.367], [-5.806, 5.267, 24.336], [0.048, 5.433, 24.517], [2.957, 5.316, 24.386], [-0.01, 11.459, 24.359], [-2.818, 5.355, 24.423]]}, "structure_relaxed_in_r2scan": {"lattice_angstrom": [[8.647, 6.115, 0.0], [-8.647, 6.115, 0.0], [-3.532, 0.248, 44.545]], "species": ["Pt", "Pt", "Pt", "Pt", "Pt", "Pt", "Pt", "Pt", "Pt", "La", "Pt", "La", "La", "Pt", "Pt", "Pt", "Pt", "Pt", "Pt", "Pt", "Zn", "La", "Zn", "Zn", "Zn", "La", "Te", "Te", "Te", "Te", "Te", "Te", "Zn", "Te", "Zn", "Zn", "Zn", "Te", "Zn", "Zn", "Zn", "Te", "Te", "Te", "Te", "Zn", "Te", "Te", "Te", "Zn", "Zn", "Zn", "Zn", "Te", "Te", "Te", "Te", "Te", "Zn", "Zn", "Zn", "Zn", "Te", "Te", "Te", "Te", "Zn", "Zn", "Zn", "Zn", "Te", "Te", "Te", "Te", "Zn", "Zn", "Zn", "Zn", "Te", "Te", "Te", "Te", "Zn", "Zn", "Zn", "Zn", "Te", "Te", "Te", "Te", "Zn", "Zn", "Zn", "Zn", "Te", "Te", "Te", "Te", "Zn", "Zn", "Zn", "Zn", "Te", "Te", "Te", "Te", "Zn", "Zn", "Zn", "Zn", "Zn", "Zn", "Zn", "Zn", "Te", "Te", "Te", "Te", "Te", "Te", "Te", "Te", "La", "La", "Zn", "Zn", "Zn", "Zn", "Pt", "La", "Pt", "Pt", "La", "Pt", "Pt", "Pt", "La", "Pt", "Pt", "Pt", "Pt", "Pt", "Pt", "Pt", "Pt", "Pt", "Pt", "Pt", "Pt", "Pt", "La", "La", "Pt", "Pt", "La", "Pt", "Pt", "Pt", "Pt", "Pt", "Pt", "Pt", "Pt", "Pt", "La", "La", "La", "Pt", "Pt", "Pt", "Pt", "Pt", "Pt", "Pt", "Pt", "Pt", "Pt", "Pt", "Pt", "Pt", "Pt", "Pt", "La", "La", "La", "Pt", "Pt", "Pt", "Pt", "Pt", "Pt"], "cartesian_positions_angstrom": [[-0.689, 3.066, -19.112], [-3.718, 9.221, -19.064], [2.15, 9.271, -19.01], [-3.737, 6.653, -18.579], [-0.644, 0.578, -18.546], [2.026, 6.758, -18.438], [-3.735, 4.031, -18.064], [-0.62, 10.254, -17.975], [2.09, 4.226, -17.811], [-0.961, 5.278, -17.339], [-1.966, 8.135, -17.258], [5.314, 5.374, -17.258], [-6.522, 5.457, -17.109], [-5.223, 8.258, -17.0], [-2.172, 2.135, -16.96], [3.464, 8.305, -16.71], [0.676, 8.282, -16.675], [0.675, 2.278, -16.677], [-3.664, 6.312, -15.91], [8.01, 6.092, -15.925], [-3.466, 3.565, -15.459], [2.151, 5.89, -15.394], [2.349, 2.358, -14.712], [2.068, 9.085, -14.644], [-1.105, 2.125, -14.649], [-1.74, 8.063, -14.544], [4.505, 4.248, -14.08], [-0.504, 4.816, -14.022], [-0.041, 10.713, -13.922], [-4.771, 5.072, -13.903], [2.194, 7.609, -12.155], [-2.136, 1.542, -12.109], [4.424, 6.014, -12.068], [2.086, 1.678, -11.99], [-8.627, 6.161, -11.796], [-0.016, 6.139, -11.753], [-4.437, 6.295, -11.573], [-2.192, 7.621, -11.47], [-2.148, 3.007, -9.869], [2.145, 9.094, -9.819], [2.188, 3.114, -9.767], [4.316, 4.677, -9.754], [0.044, 10.706, -9.687], [-4.353, 4.5, -9.687], [-0.001, 4.559, -9.684], [-2.175, 9.32, -9.515], [-2.148, 1.545, -7.614], [-6.462, 7.67, -7.602], [2.144, 7.639, -7.597], [-4.345, 6.092, -7.559], [4.326, 6.144, -7.554], [-0.015, 6.117, -7.55], [-8.618, 6.142, -7.543], [-2.183, 7.63, -7.496], [-4.324, 4.586, -5.405], [0.0, 10.701, -5.405], [0.0, 4.586, -5.405], [4.324, 4.586, -5.405], [-2.162, 9.172, -5.405], [2.162, 3.057, -5.405], [2.162, 9.172, -5.405], [-2.162, 3.057, -5.405], [-2.162, 7.643, -3.243], [2.162, 1.529, -3.243], [2.162, 7.643, -3.243], [-2.162, 1.529, -3.243], [-8.647, 6.115, -3.243], [4.324, 6.115, -3.243], [-4.324, 6.115, -3.243], [0.0, 6.115, -3.243], [0.0, 10.701, -1.081], [4.324, 4.586, -1.081], [-4.324, 4.586, -1.081], [0.0, 4.586, -1.081], [2.162, 3.057, -1.081], [-2.162, 3.057, -1.081], [-2.162, 9.172, -1.081], [2.162, 9.172, -1.081], [2.162, 1.529, 1.081], [-2.162, 1.529, 1.081], [-2.162, 7.643, 1.081], [2.162, 7.643, 1.081], [4.324, 6.115, 1.081], [0.0, 6.115, 1.081], [-8.647, 6.115, 1.081], [-4.324, 6.115, 1.081], [4.324, 4.586, 3.243], [0.0, 4.586, 3.243], [0.0, 10.701, 3.243], [-4.324, 4.586, 3.243], [-2.162, 3.057, 3.243], [2.162, 9.172, 3.243], [2.162, 3.057, 3.243], [-2.162, 9.172, 3.243], [-2.162, 1.529, 5.405], [2.162, 7.643, 5.405], [2.162, 1.529, 5.405], [-2.162, 7.643, 5.405], [0.0, 6.115, 5.405], [-4.324, 6.115, 5.405], [4.324, 6.115, 5.405], [0.0, 0.0, 5.405], [-4.328, 4.543, 7.515], [4.322, 4.543, 7.521], [0.023, 10.687, 7.554], [-0.015, 4.597, 7.556], [2.137, 3.069, 7.562], [-2.154, 3.037, 7.585], [-2.145, 9.169, 7.581], [2.161, 9.123, 7.612], [-4.347, 6.225, 9.475], [4.3, 6.065, 9.61], [0.071, 0.065, 9.635], [-0.008, 6.201, 9.646], [6.502, 7.634, 9.722], [2.158, 1.662, 9.772], [-2.161, 7.724, 9.785], [2.173, 7.691, 9.81], [-4.557, 5.021, 11.915], [0.052, 4.782, 11.925], [-0.124, 10.971, 11.959], [4.254, 5.033, 12.161], [4.479, 8.092, 12.258], [-4.296, 8.112, 12.345], [-1.228, 6.611, 13.244], [-7.338, 6.595, 13.268], [1.425, 9.726, 13.7], [-1.388, 3.745, 13.859], [-2.864, 7.874, 14.796], [1.81, 4.816, 14.812], [-5.715, 7.894, 14.806], [3.0, 8.065, 14.799], [-1.741, 10.888, 14.844], [5.69, 8.104, 14.828], [-0.151, 8.129, 14.95], [0.244, 2.08, 14.96], [-4.329, 4.854, 15.214], [-1.317, 5.873, 15.688], [-7.295, 5.919, 15.722], [4.36, 6.122, 15.908], [4.371, 3.503, 16.249], [1.52, 9.558, 16.381], [-1.453, 3.427, 16.447], [7.268, 6.952, 16.82], [1.455, 6.977, 16.854], [-4.3, 7.125, 17.024], [0.017, 11.112, 17.959], [2.899, 4.992, 17.956], [5.809, 5.0, 17.966], [0.025, 5.044, 17.991], [1.434, 1.951, 18.028], [-1.389, 8.036, 18.042], [-2.847, 5.074, 18.043], [-5.762, 5.068, 18.034], [4.366, 8.034, 18.166], [1.463, 9.162, 19.047], [-1.398, 3.077, 19.084], [-4.292, 9.205, 19.074], [1.5, 6.624, 19.587], [7.263, 6.633, 19.556], [-4.323, 6.658, 19.648], [-4.297, 4.115, 20.142], [1.462, 4.09, 20.115], [-1.401, 10.21, 20.108], [4.344, 5.194, 21.175], [-7.183, 5.21, 21.156], [-1.407, 5.202, 21.204], [-2.834, 2.145, 21.18], [2.935, 2.19, 21.24], [0.02, 8.221, 21.168], [2.874, 8.292, 21.221], [0.026, 2.129, 21.197], [-2.829, 8.238, 21.182], [1.486, 6.282, 22.279], [7.215, 6.274, 22.222], [-4.294, 6.307, 22.313], [1.382, 3.766, 22.814], [-1.389, 9.846, 22.781], [-4.244, 3.754, 22.787], [4.371, 7.302, 23.287], [1.486, 1.192, 23.295], [-1.399, 7.311, 23.333], [-4.265, 8.486, 24.275], [1.479, 8.461, 24.254], [-1.388, 2.352, 24.323], [5.816, 5.342, 24.339], [-5.759, 5.308, 24.382], [0.047, 5.441, 24.519], [2.954, 5.319, 24.393], [-0.004, 11.481, 24.342], [-2.82, 5.361, 24.428]]}}, {"contact_face": "(20-21)", "contact_strains_percent": [3.6, -5.6], "area_angstrom2": 105.8, "formula": "La15Pt58Te52Zn52", "electron_barrier_eV": 1.03, "hole_barrier_eV": 0.93, "interface_energy_J_per_m2": 0.48, "rough_electron_barriers_at_the_semiconductors_upper_and_lower_faces_from_the_field_in_its_middle_eV": [1.21, 0.85], "k_mesh": [4, 4, 1], "largest_force_eV_per_angstrom": 0.054, "relaxation_settled": true, "thickest_mixed_layer_angstrom": 2.3, "contact_atoms": 73, "contact_atoms_over_3.6_angstrom_from_the_semiconductors": 42, "structure_from_the_learned_potential": {"lattice_angstrom": [[8.647, 6.115, 0.0], [-8.647, 6.115, 0.0], [0.794, 2.621, 41.121]], "species": ["Pt", "Pt", "Pt", "Pt", "Pt", "Pt", "Pt", "Pt", "La", "La", "Pt", "Pt", "Pt", "Pt", "Pt", "Zn", "Pt", "Pt", "Pt", "Pt", "La", "La", "Te", "Zn", "La", "Zn", "Zn", "Te", "Te", "Te", "Te", "Te", "Zn", "Zn", "Zn", "Te", "Te", "Zn", "Zn", "Te", "Zn", "Te", "Te", "Zn", "Zn", "Te", "Te", "Te", "Te", "Zn", "Te", "Zn", "Zn", "Zn", "Te", "Te", "Te", "Te", "Zn", "Zn", "Zn", "Zn", "Te", "Te", "Te", "Te", "Zn", "Zn", "Zn", "Zn", "Te", "Te", "Te", "Te", "Zn", "Zn", "Zn", "Zn", "Te", "Te", "Te", "Te", "Zn", "Zn", "Zn", "Zn", "Te", "Te", "Te", "Te", "Zn", "Zn", "Zn", "Zn", "Te", "Te", "Te", "Te", "Zn", "Zn", "Zn", "Zn", "Zn", "Te", "Te", "Te", "Te", "Zn", "Zn", "Zn", "Zn", "Zn", "Te", "Zn", "Zn", "Te", "Te", "Te", "Te", "Te", "Zn", "Te", "Te", "Zn", "Zn", "La", "La", "Zn", "Pt", "Pt", "Pt", "Pt", "Pt", "Pt", "Pt", "Pt", "Pt", "La", "La", "Pt", "Pt", "Pt", "Pt", "Pt", "Pt", "Pt", "Pt", "Pt", "Pt", "La", "La", "Pt", "Pt", "Pt", "Pt", "Pt", "Pt", "Pt", "Pt", "Pt", "Pt", "La", "La", "Pt", "Pt", "Pt", "Pt", "Pt", "Pt", "Pt", "Pt", "Pt", "Pt", "La", "La", "Pt", "Pt"], "cartesian_positions_angstrom": [[-7.265, 6.188, -18.629], [-2.895, 3.151, -18.573], [1.324, 6.228, -18.598], [-5.094, 4.638, -18.524], [-0.782, 1.578, -18.561], [-2.864, 9.194, -18.412], [-4.7, 7.266, -18.226], [-0.27, 4.11, -18.232], [0.41, 9.146, -17.827], [4.636, 5.934, -17.639], [1.287, 2.093, -16.743], [-2.988, 4.925, -16.583], [1.928, 4.65, -16.554], [3.987, 8.924, -16.53], [8.28, 6.078, -16.492], [-0.437, 5.842, -16.501], [-2.35, 7.436, -16.343], [1.948, 7.302, -16.125], [3.964, 2.843, -16.189], [-1.852, 10.032, -15.927], [-5.831, 5.945, -15.789], [-1.608, 2.509, -15.569], [4.247, 5.114, -14.409], [2.102, 2.976, -14.412], [-0.106, 7.854, -14.322], [3.065, 8.618, -14.243], [-3.182, 8.701, -14.181], [0.045, 11.015, -14.179], [-3.766, 4.473, -13.877], [0.087, 4.622, -13.82], [-2.157, 1.581, -12.064], [-6.445, 7.661, -12.064], [4.387, 6.126, -11.911], [-0.05, 0.106, -11.845], [-4.342, 6.073, -11.826], [-2.225, 7.709, -11.827], [2.174, 7.693, -11.825], [0.02, 6.045, -11.634], [-2.191, 2.966, -9.812], [4.297, 4.599, -9.772], [2.189, 3.012, -9.796], [0.014, 10.746, -9.744], [-4.302, 4.577, -9.685], [-2.162, 9.272, -9.659], [2.164, 9.23, -9.661], [-0.014, 4.496, -9.601], [-6.479, 7.646, -7.602], [6.474, 7.637, -7.592], [-2.159, 7.655, -7.578], [4.321, 6.104, -7.56], [2.161, 7.641, -7.565], [-0.002, 12.24, -7.545], [-4.318, 6.125, -7.533], [0.002, 6.13, -7.512], [-4.324, 4.586, -5.405], [0.0, 10.701, -5.405], [0.0, 4.586, -5.405], [4.324, 4.586, -5.405], [-2.162, 9.172, -5.405], [2.162, 3.057, -5.405], [2.162, 9.172, -5.405], [-2.162, 3.057, -5.405], [-2.162, 7.643, -3.243], [2.162, 1.529, -3.243], [2.162, 7.643, -3.243], [-2.162, 1.529, -3.243], [-8.647, 6.115, -3.243], [4.324, 6.115, -3.243], [-4.324, 6.115, -3.243], [0.0, 6.115, -3.243], [0.0, 10.701, -1.081], [4.324, 4.586, -1.081], [-4.324, 4.586, -1.081], [0.0, 4.586, -1.081], [2.162, 3.057, -1.081], [-2.162, 3.057, -1.081], [-2.162, 9.172, -1.081], [2.162, 9.172, -1.081], [2.162, 1.529, 1.081], [-2.162, 1.529, 1.081], [-2.162, 7.643, 1.081], [2.162, 7.643, 1.081], [4.324, 6.115, 1.081], [0.0, 6.115, 1.081], [-8.647, 6.115, 1.081], [-4.324, 6.115, 1.081], [4.324, 4.586, 3.243], [0.0, 4.586, 3.243], [0.0, 10.701, 3.243], [-4.324, 4.586, 3.243], [-2.162, 3.057, 3.243], [2.162, 9.172, 3.243], [2.162, 3.057, 3.243], [-2.162, 9.172, 3.243], [-2.162, 1.529, 5.405], [2.162, 7.643, 5.405], [2.162, 1.529, 5.405], [-2.162, 7.643, 5.405], [0.0, 6.115, 5.405], [-4.324, 6.115, 5.405], [4.324, 6.115, 5.405], [0.0, 0.0, 5.405], [-2.132, 9.242, 7.491], [-4.342, 4.542, 7.515], [-0.013, 4.544, 7.535], [0.034, 10.722, 7.549], [4.323, 4.577, 7.58], [2.16, 3.037, 7.588], [2.153, 9.13, 7.599], [-2.182, 2.99, 7.639], [-4.465, 6.313, 9.422], [-0.004, 0.211, 9.573], [-2.122, 7.555, 9.601], [0.143, 6.09, 9.629], [4.42, 6.094, 9.738], [2.247, 7.621, 9.822], [2.13, 1.716, 9.867], [-2.199, 1.607, 9.887], [-0.002, 10.554, 11.487], [-4.474, 4.883, 11.67], [-2.175, 8.997, 11.807], [-0.061, 4.371, 11.838], [4.414, 4.528, 11.94], [2.111, 8.878, 12.2], [-1.896, 6.188, 12.268], [-2.67, 2.734, 13.193], [-6.921, 6.426, 13.319], [2.309, 5.021, 13.524], [-1.189, 10.538, 13.89], [-1.915, 7.914, 14.003], [5.184, 5.894, 14.081], [-3.728, 5.949, 14.032], [0.657, 3.205, 14.14], [2.92, 7.364, 14.152], [0.753, 8.78, 14.384], [-5.438, 3.874, 14.453], [-1.009, 0.835, 14.591], [4.266, 3.064, 15.342], [-0.072, 6.053, 15.376], [0.701, 11.039, 15.873], [5.067, 7.866, 15.889], [1.153, 1.406, 16.125], [3.347, 5.842, 16.236], [-3.267, 4.358, 16.234], [-5.402, 5.913, 16.214], [-1.194, 9.175, 16.278], [-1.056, 2.877, 16.296], [1.567, 3.911, 16.586], [-2.827, 6.959, 16.477], [2.377, 8.959, 17.272], [6.719, 5.922, 17.39], [-1.181, 4.852, 18.031], [-5.443, 7.886, 17.989], [-2.868, 2.783, 18.364], [-7.244, 5.909, 18.291], [1.461, 5.895, 18.32], [-2.89, 8.904, 18.371], [-0.717, 7.412, 18.287], [3.599, 4.324, 18.426], [4.046, 6.876, 18.671], [-0.277, 9.942, 18.731], [-3.788, 5.811, 19.34], [0.54, 2.81, 19.386], [1.348, 7.85, 20.114], [5.77, 4.735, 20.198], [-0.357, 5.802, 20.428], [-4.612, 8.83, 20.477], [3.952, 8.834, 20.413], [-0.342, 11.947, 20.454], [1.841, 10.414, 20.388], [6.095, 7.298, 20.518], [-2.114, 3.774, 20.799], [-6.39, 6.867, 20.687], [-1.311, 8.74, 21.545], [3.056, 5.762, 21.451], [-4.689, 4.696, 22.143], [-0.484, 1.685, 22.228]]}, "structure_relaxed_in_r2scan": {"lattice_angstrom": [[8.647, 6.115, 0.0], [-8.647, 6.115, 0.0], [0.665, 2.633, 41.183]], "species": ["Pt", "Pt", "Pt", "Pt", "Pt", "Pt", "Pt", "Pt", "La", "La", "Pt", "Pt", "Pt", "Pt", "Pt", "Zn", "Pt", "Pt", "Pt", "Pt", "La", "La", "Te", "Zn", "La", "Zn", "Zn", "Te", "Te", "Te", "Te", "Te", "Zn", "Zn", "Zn", "Te", "Te", "Zn", "Zn", "Te", "Zn", "Te", "Te", "Zn", "Zn", "Te", "Te", "Te", "Te", "Zn", "Te", "Zn", "Zn", "Zn", "Te", "Te", "Te", "Te", "Zn", "Zn", "Zn", "Zn", "Te", "Te", "Te", "Te", "Zn", "Zn", "Zn", "Zn", "Te", "Te", "Te", "Te", "Zn", "Zn", "Zn", "Zn", "Te", "Te", "Te", "Te", "Zn", "Zn", "Zn", "Zn", "Te", "Te", "Te", "Te", "Zn", "Zn", "Zn", "Zn", "Te", "Te", "Te", "Te", "Zn", "Zn", "Zn", "Zn", "Zn", "Te", "Te", "Te", "Te", "Zn", "Zn", "Zn", "Zn", "Zn", "Te", "Zn", "Zn", "Te", "Te", "Te", "Te", "Te", "Zn", "Te", "Te", "Zn", "Zn", "La", "La", "Zn", "Pt", "Pt", "Pt", "Pt", "Pt", "Pt", "Pt", "Pt", "Pt", "La", "La", "Pt", "Pt", "Pt", "Pt", "Pt", "Pt", "Pt", "Pt", "Pt", "Pt", "La", "La", "Pt", "Pt", "Pt", "Pt", "Pt", "Pt", "Pt", "Pt", "Pt", "Pt", "La", "La", "Pt", "Pt", "Pt", "Pt", "Pt", "Pt", "Pt", "Pt", "Pt", "Pt", "La", "La", "Pt", "Pt"], "cartesian_positions_angstrom": [[-7.266, 6.23, -18.655], [-2.922, 3.164, -18.719], [1.41, 6.233, -18.614], [-5.104, 4.643, -18.566], [-0.842, 1.574, -18.501], [-2.85, 9.203, -18.44], [-4.662, 7.257, -18.231], [-0.084, 4.055, -18.328], [0.436, 9.125, -17.856], [4.714, 5.951, -17.755], [1.27, 2.1, -16.734], [-2.92, 4.966, -16.784], [1.982, 4.666, -16.502], [4.006, 8.982, -16.575], [8.312, 6.028, -16.481], [-0.375, 5.852, -16.659], [-2.273, 7.435, -16.398], [1.989, 7.313, -16.084], [4.025, 2.829, -16.159], [-1.921, 10.042, -15.863], [-5.774, 5.93, -15.84], [-1.623, 2.621, -15.634], [4.17, 5.174, -14.573], [2.082, 2.95, -14.443], [-0.121, 7.801, -14.382], [3.007, 8.749, -14.266], [-3.186, 8.597, -14.182], [0.076, 10.966, -14.179], [-3.844, 4.487, -13.761], [0.081, 4.586, -13.776], [-2.19, 1.548, -12.087], [-6.468, 7.658, -12.036], [4.329, 6.128, -11.959], [-0.07, 0.092, -11.869], [-4.398, 6.049, -11.749], [-2.253, 7.677, -11.811], [2.143, 7.697, -11.829], [0.017, 6.04, -11.608], [-2.216, 2.937, -9.844], [4.281, 4.609, -9.79], [2.176, 3.013, -9.804], [0.009, 10.748, -9.743], [-4.321, 4.55, -9.626], [-2.172, 9.286, -9.68], [2.144, 9.213, -9.662], [-0.037, 4.482, -9.592], [-6.481, 7.65, -7.593], [6.47, 7.633, -7.588], [-2.165, 7.668, -7.582], [4.315, 6.105, -7.576], [2.147, 7.63, -7.555], [-0.005, 12.243, -7.554], [-4.323, 6.134, -7.526], [-0.017, 6.128, -7.521], [-4.324, 4.586, -5.405], [0.0, 10.701, -5.405], [0.0, 4.586, -5.405], [4.324, 4.586, -5.405], [-2.162, 9.172, -5.405], [2.162, 3.057, -5.405], [2.162, 9.172, -5.405], [-2.162, 3.057, -5.405], [-2.162, 7.643, -3.243], [2.162, 1.529, -3.243], [2.162, 7.643, -3.243], [-2.162, 1.529, -3.243], [-8.647, 6.115, -3.243], [4.324, 6.115, -3.243], [-4.324, 6.115, -3.243], [0.0, 6.115, -3.243], [0.0, 10.701, -1.081], [4.324, 4.586, -1.081], [-4.324, 4.586, -1.081], [0.0, 4.586, -1.081], [2.162, 3.057, -1.081], [-2.162, 3.057, -1.081], [-2.162, 9.172, -1.081], [2.162, 9.172, -1.081], [2.162, 1.529, 1.081], [-2.162, 1.529, 1.081], [-2.162, 7.643, 1.081], [2.162, 7.643, 1.081], [4.324, 6.115, 1.081], [0.0, 6.115, 1.081], [-8.647, 6.115, 1.081], [-4.324, 6.115, 1.081], [4.324, 4.586, 3.243], [0.0, 4.586, 3.243], [0.0, 10.701, 3.243], [-4.324, 4.586, 3.243], [-2.162, 3.057, 3.243], [2.162, 9.172, 3.243], [2.162, 3.057, 3.243], [-2.162, 9.172, 3.243], [-2.162, 1.529, 5.405], [2.162, 7.643, 5.405], [2.162, 1.529, 5.405], [-2.162, 7.643, 5.405], [0.0, 6.115, 5.405], [-4.324, 6.115, 5.405], [4.324, 6.115, 5.405], [0.0, 0.0, 5.405], [-2.118, 9.263, 7.484], [-4.333, 4.55, 7.512], [-0.003, 4.549, 7.535], [0.045, 10.729, 7.536], [4.331, 4.583, 7.574], [2.162, 3.043, 7.582], [2.164, 9.133, 7.611], [-2.177, 3.0, 7.651], [-4.437, 6.335, 9.42], [0.025, 0.215, 9.566], [-2.088, 7.568, 9.564], [0.165, 6.089, 9.645], [4.453, 6.098, 9.74], [2.273, 7.62, 9.819], [2.149, 1.73, 9.844], [-2.17, 1.612, 9.891], [0.056, 10.566, 11.465], [-4.438, 4.919, 11.652], [-2.081, 8.99, 11.799], [-0.066, 4.382, 11.858], [4.482, 4.501, 11.931], [2.123, 8.882, 12.219], [-1.922, 6.166, 12.288], [-2.702, 2.726, 13.247], [-6.908, 6.359, 13.376], [2.378, 5.031, 13.515], [-1.186, 10.54, 13.924], [-1.888, 7.913, 14.004], [5.145, 5.828, 14.152], [-3.722, 5.946, 14.073], [0.722, 3.228, 14.136], [2.951, 7.386, 14.137], [0.757, 8.794, 14.409], [-5.439, 3.863, 14.521], [-0.968, 0.853, 14.542], [4.284, 3.062, 15.401], [-0.029, 6.047, 15.397], [0.694, 11.028, 15.937], [5.105, 7.84, 15.924], [1.171, 1.404, 16.124], [3.288, 5.917, 16.278], [-3.262, 4.338, 16.237], [-5.39, 5.901, 16.272], [-1.223, 9.179, 16.291], [-1.037, 2.873, 16.282], [1.583, 3.911, 16.606], [-2.816, 6.944, 16.478], [2.378, 8.958, 17.327], [6.751, 5.926, 17.427], [-1.212, 4.859, 18.024], [-5.492, 7.889, 18.028], [-2.868, 2.778, 18.377], [-7.286, 5.928, 18.331], [1.449, 5.851, 18.405], [-2.9, 8.869, 18.399], [-0.704, 7.404, 18.273], [3.619, 4.318, 18.414], [4.038, 6.861, 18.712], [-0.288, 9.925, 18.753], [-3.819, 5.807, 19.382], [0.5, 2.811, 19.384], [1.287, 7.858, 20.148], [5.705, 4.729, 20.217], [-0.412, 5.796, 20.454], [-4.672, 8.818, 20.495], [3.892, 8.839, 20.426], [-0.419, 11.923, 20.492], [1.784, 10.425, 20.422], [6.035, 7.291, 20.536], [-2.121, 3.738, 20.798], [-6.483, 6.884, 20.742], [-1.364, 8.725, 21.535], [3.034, 5.748, 21.464], [-4.8, 4.717, 22.162], [-0.525, 1.687, 22.219]]}}], "notes_on_the_results": {"notes": ["the chemical potentials given are in the middle of the range that the two crystals allow; the search could add or remove atoms at those, as if from a reservoir, and the interface energy includes what that gained; had the two crystals been their only source, with pure elements left over, the same cells would give about 1.2 J/m², or less if those elements reacted in turn", "in all of its cells the two crystals have mixed, so the interface isn't abrupt: the barrier there is that of the mixed layer found, and not of the contact's own crystal and face, and the interface energy includes the heat of that reaction, as far as this thin cell and short search let it go", "the calculated gap is 0.2 to 0.4 eV narrower than the measured one"]}, "run_times": ["structure search with the learned potential PET-MAD, 2 runs (177 to 191 atoms): 822 to 889 s each on 16 vCPUs (AMD EPYC).", "r²SCAN relaxation in our DFT code, 2 runs (177 to 191 atoms): 166 to 430 s each on 60 vCPUs (AMD EPYC).", "r²SCAN single point in our DFT code (191 atoms): 1,148 s on 60 vCPUs (AMD EPYC).", "r²SCAN single point in our DFT code (177 atoms): 280 s on 60 vCPUs (AMD EPYC)."]}